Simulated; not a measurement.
{"formula": "Ru7B3", "space_group": "P6_3mc", "property": "Bader charges", "method": {"name": "r²SCAN, with Bader's analysis of the density", "program": "our DFT code", "known_error": "In our tests on over 100 crystals, our DFT code's and VASP's mean charges of an element differed by 0.01 e in the median, and by about 0.3 e at most, in perchlorates, where our DFT code's match a calculation with all the electrons."}, "notes": ["A Bader charge is not an oxidation state: in a salt it's usually smaller, and in an alloy it also counts how the atoms share the space.", "Our own script averages the atoms' charges, and gives any maximum of the density on a bond between two like atoms of a non-metal or metalloid to those atoms.", "Electrons between the atoms, as in an electride, count as an atom's unless the density has a maximum there."], "values": {"mean_charges_e": {"Ru": 0.05, "B": -0.11}, "mean_basin_volumes_Å3": {"Ru": 13.4, "B": 6.6}}, "structure": {"cell": {"a": 7.461, "c": 4.702}, "sites": [["Ru", "2b", "1/3", "2/3", 0], ["Ru", "6c", 0.1215, 0.8785, 0.1711], ["Ru", "6c", 0.457, 0.543, 0.4979], ["B", "6c", 0.1897, 0.8103, 0.7604]], "relaxed_in": "r²SCAN", "starting_structure": "a measured one from the Crystallography Open Database"}, "ground_state": {"method": "r²SCAN", "program": "our DFT code", "energy_above_hull_meV_per_atom": 72, "magnetic_order": "none"}, "run_times": {"this_property": ["Our DFT code, r²SCAN single point with Bader charges (20 atoms, 539 k-points): 19 s on 16 vCPUs (AMD EPYC)."]}}